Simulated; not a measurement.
{"formula": "Y4PdPt2", "space_group": "R-3m", "property": "Bader charges", "method": {"name": "r²SCAN, with Bader's analysis of the density", "program": "our DFT code", "known_error": "In our tests on over 100 crystals, our DFT code's and VASP's mean charges of an element differed by 0.01 e in the median, and by about 0.3 e at most, in perchlorates, where our DFT code's match a calculation with all the electrons."}, "notes": ["A Bader charge is not an oxidation state: in a salt it's usually smaller, and in an alloy it also counts how the atoms share the space.", "Our own script averages the atoms' charges, and gives any maximum of the density on a bond between two like atoms of a non-metal or metalloid to those atoms.", "Electrons between the atoms, as in an electride, count as an atom's unless the density has a maximum there.", "The values leave out spin–orbit coupling."], "values": {"mean_charges_e": {"Y": 1.64, "Pd": -1.48, "Pt": -2.53}, "mean_basin_volumes_Å3": {"Y": 16.6, "Pd": 25.3, "Pt": 37.1}}, "structure": {"cell": {"a": 4.901, "c": 23.914}, "sites": [["Y", "6c", 0, 0, 0.1258], ["Y", "6c", 0, 0, 0.3758], ["Pd", "3a", 0, 0, 0], ["Pt", "6c", 0, 0, 0.2491]], "relaxed_in": "r²SCAN", "starting_structure": "a calculated one from the Alexandria database"}, "ground_state": {"method": "r²SCAN", "program": "our DFT code", "energy_above_hull_meV_per_atom": 53, "magnetic_order": "none"}, "run_times": {"this_property": ["Our DFT code, r²SCAN single point with Bader charges (7 atoms, 500 k-points): 26 s on 4 vCPUs (Intel Xeon)."]}}